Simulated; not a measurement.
{"formula": "Sc6CoCu", "space_group": "I4/mmm", "property": "electric field gradients and quadrupole couplings", "method": {"name": "r²SCAN", "program": "dft", "known_error": "In our tests on 74 crystals, none a known magnet or with a U, 83 quadrupole couplings lay typically 10% from the measured ones, but small ones can be far off, and in four salts with nearly degenerate d orbitals Fe's Mössbauer splittings were mostly 1.6 to 3 times too large."}, "notes": ["The gradients are for atoms at rest. Vzz is the tensor's principal value of largest size. A coupling is the size of eQVzz/h, for the isotope's tabulated quadrupole moment Q (Stone, IAEA, INDC(NDS)-0833, 2021). A site's number counts its element's sites in the structure's order.", "The remaining notes are on the crystal's structure and ground state.", "r²SCAN puts the magnetic metals Cr, Fe and Co too low in energy beside many of their compounds, so one that has been made can seem unstable, most of all where that element is among its competing phases.", "r²SCAN can give a metal moments that are too large, or that the real one lacks, and can choose the wrong order."], "caution": "Some of these results are doubtful; see the notes after them.", "values": {"sites": {"Sc1": {"Vzz_1e21_V_per_m2": 0.7, "asymmetry": 0.86, "isotope": "45Sc", "quadrupole_coupling_size_MHz": 3.71, "highest_NQR_line_MHz": 0.731}, "Sc2": {"Vzz_1e21_V_per_m2": 0.79, "asymmetry": 0.14, "isotope": "45Sc", "quadrupole_coupling_size_MHz": 4.22, "highest_NQR_line_MHz": 0.903}, "Co": {"Vzz_1e21_V_per_m2": -0.67, "asymmetry": 0.96, "isotope": "59Co", "quadrupole_coupling_size_MHz": 6.8, "highest_NQR_line_MHz": 1.31}, "Cu": {"Vzz_1e21_V_per_m2": 1.29, "asymmetry": 0.01, "Vzz_axis": "along c", "isotope": "63Cu", "quadrupole_coupling_size_MHz": 6.87, "highest_NQR_line_MHz": 3.43}}}, "structure": {"cell": {"a": 4.56, "c": 16.11}, "sites": [["Sc", "4e", 0, 0, 0.2482], ["Sc", "8g", 0, 0.5, 0.0967], ["Co", "2a", 0, 0, 0], ["Cu", "2b", 0, 0, 0.5]], "relaxed_in": "r²SCAN", "starting_structure": "a calculated one from the Alexandria database"}, "ground_state": {"method": "r²SCAN", "program": "dft", "energy_above_hull_meV_per_atom": 59, "magnetic_order": "antiferromagnetic"}, "notes_on_the_results": {"notes": ["By Löwdin's projections, Cu's d orbitals hold 9.68 electrons, and dxy + dx²−y² − (dxz + dyz)/2 − dz² is −0.01, with z along the axis of Vzz. These counts move charge from anions to cations, so they compare only between sites with like neighbours, and to about 0.03 electron. A positive imbalance makes Vzz more positive, but uneven p orbitals, which aren't counted, often outweigh it.", "At Sc1, Sc2 and Co, a coarser mesh of k-points may change the gradient by up to a quarter, or by 0.04 × 10²¹ V/m² where it is small.", "The gradients are those of the magnetic state, whose order, uneven filling of the orbitals or slight distortion can give a site a gradient or an asymmetry that the structure's symmetry forbids. Where it makes a site's atoms differ, the largest is given. Vzz runs from +0.35 to +0.79 at Sc2. An NQR line leaves out the hyperfine field of that order, which would split it.", "Where the asymmetry is near 1, Vzz's sign and axis say little.", "The remaining notes are on the crystal's structure and ground state.", "In its magnetic order, a distortion strains the crystal by up to 0.2% and shifts atoms by up to 0.03 Å, which is averaged out in the structure that is given."]}, "run_times": {"this_property": ["r²SCAN single point with electric field gradients, 2 runs (32 atoms, spin-polarised): 2.9 min (80 k-points) and 4.0 min (144 k-points) on 16 vCPUs (Intel Xeon).", "r²SCAN single point (32 atoms, 144 k-points, spin-polarised): 1.9 min on 16 vCPUs (AMD EPYC).", "Together these used 2.3 vCPU-hours."]}}